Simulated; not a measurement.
{"formula": "Li2ZnSnSe4", "space_group": "Pc", "property": "an insulator's quasiparticle gap, as photoemission measures it", "method": {"name": "a repeat of G₀W₀, starting from the crystal as relaxed in r²SCAN", "program": "VASP 6.6.1", "settings": {"start": "r²SCAN"}, "as_run": ["G₀W₀ was repeated only on a coarser k-mesh and with the smaller bases, with no estimate of the repeat's own error. The corrections for finer meshes and for the largest basis are our DFT code's in both results, and are unchecked."], "by_quantity": ["band gap, least direct gap: G₀W₀ from r²SCAN"], "the_first_calculation_in_general": "One step of many-body perturbation theory corrects a starting functional's band edges for screened exchange and correlation. Excitons, phonons and spin–orbit coupling, which usually lower absorption edges, are left out. Started from r²SCAN it averaged 0.1 eV above 24 simple solids' measured gaps, and started from HSE06 0.3, scattering by 0.2. From r²SCAN, shallow filled d levels left gaps too narrow, by 1.4 eV in CuCl and 0.5 in ZnO, probably partly because our basis is incomplete. Our DFT code calculates the quasiparticle levels. Our own scripts extrapolate them in plane waves and k-points, interpolate the corrections onto the crystal's denser bands, and for heavy atoms may estimate spin–orbit coupling from its effect in r²SCAN."}, "notes": ["VASP repeated G₀W₀ from r²SCAN on the ground state's structure, with its own PAW files, on 2 k-points. VASP also repeated the runs that extrapolate the basis, up to a cutoff of 165 eV in the screening, on a coarse mesh. The corrections for finer meshes and higher cutoffs are our DFT code's."], "caution": "Some of these results are doubtful; see the notes after them.", "values": {"band_gap_by_G₀W₀_from_r²SCAN_in_eV": 3.15, "least_direct_gap_by_G₀W₀_from_r²SCAN_in_eV": 3.15, "excess_of_the_least_direct_gap_over_the_band_gap_by_G₀W₀_from_r²SCAN_in_eV": 0}, "structure": {"cell": {"a": 6.732, "b": 7.068, "c": 10.738, "beta": 128.78}, "sites": [["Li", "2a", 0, 0.1598, 0], ["Li", "2a", 0.2534, 0.335, 0.755], ["Zn", "2a", 0.7475, 0.3249, 0.2509], ["Sn", "2a", 0.4995, 0.1729, 0.5028], ["Se", "2a", 0.1166, 0.1822, 0.4982], ["Se", "2a", 0.382, 0.3277, 0.2515], ["Se", "2a", 0.6275, 0.1673, 0.0086], ["Se", "2a", 0.8689, 0.3455, 0.7507]], "relaxed_in": "r²SCAN", "starting_structure": "a measured one from the Crystallography Open Database"}, "notes_on_the_results": {"notes": ["Band gap by G₀W₀: 3.15 eV with VASP's runs in place of those of our DFT code, against 3.11 from our DFT code alone.", "G₀W₀ was repeated only on a coarser k-mesh and with the smaller bases, with no estimate of the repeat's own error. The corrections for finer meshes and for the largest basis are our DFT code's in both results, and are unchecked."]}, "run_times": {"this_calculation": ["VASP, G₀W₀@r²SCAN quasiparticle energies with their ground state, 2 runs (16 atoms, 2 k-points): 13 min (1,120 bands, 105 eV screening cutoff) and 16 min (1,056 bands, 100 eV screening cutoff) on 16 vCPUs.", "VASP, G₀W₀@r²SCAN quasiparticle energies with their ground state (16 atoms, 2 k-points, 2,040 bands, 165 eV screening cutoff): 15 min on 60 vCPUs (Intel Xeon).", "Together these used 23 vCPU-hours."]}}